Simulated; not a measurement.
{"formula": "AgPtO2", "space_group": "P2/m", "property": "point defect", "of": {"defect": "interstitial H"}, "method": {"name": "HSE06 supercell at one k-point, with the atoms held where r²SCAN left them after a search in PBEsol, and corrected for its size", "program": "VASP 6.6.1, with our DFT code for the band gap and the permittivities, and pydefect 0.10.1 for the correction", "known_error": "Hydrogen's levels were 0.09 eV from measured ones on average in eight semiconductors."}, "notes": ["Charges from +1 to −1 were calculated, in a supercell of 72 atoms whose images lie 10.8 Å apart. There, at one mean-value k-point, away from Γ, VASP relaxed 13 defect structures with PBEsol, and then, with r²SCAN, the best at each charge that the defect held. A relaxation stops, often at its first step in the second functional, once it is predicted to gain under 4 meV more in the first or 8 meV in the second, and that gain is counted. One that runs out of steps may have up to 50 meV left. The size correction (after Kumagai and Oba) uses a static permittivity of 12.5 to 16.0 by axis.", "VASP then ran HSE06 on three of the defect's structures and on the perfect cell, with the atoms held. Those are the states that were stable in r²SCAN or might become so, and the hybrid hasn't tested any other charge. The valence-band top is the perfect cell's highest level, moved by r²SCAN's step from its k-point to the true top, and the gap of 1.7 eV is HSE06's by our DFT code. These values leave out spin–orbit coupling, which hardly changes the ground state's gap.", "This method can miss carriers that trap themselves on low-spin Co in its oxides, so it may miss one on Pt here, and a shallow level may in truth be deep.", "Only its likeliest places were calculated, so a lower one may have been missed. Only the nearest neighbours are listed, so longer bonds may be left out.", "The remaining notes are on the crystal's structure and ground state.", "r²SCAN puts Cu's and Ag's filled d levels too high, so such a compound's gap is typically 0.8 to 1.5 eV too narrow, and can close."], "caution": "Some of these results are doubtful; see the notes after them.", "structure": {"cell": {"a": 6.244, "b": 3.091, "c": 6.358, "beta": 117.71}, "sites": [["Ag", "1a", 0, 0, 0], ["Ag", "1c", 0, 0, 0.5], ["Pt", "1d", 0.5, 0, 0], ["Pt", "1h", 0.5, 0.5, 0.5], ["O", "2m", 0.2666, 0, 0.3667], ["O", "2n", 0.4119, 0.5, 0.769]], "relaxed_in": "r²SCAN", "starting_structure": "a calculated one from the Materials Project"}, "values": {"host_band_gap_eV": 1.66, "stable_charges": [1, 0, -1], "transition_levels": [{"charges": "+1/0", "above_valence_band_eV": 1.61, "below_conduction_band_eV": 0.04, "kind": "shallow donor"}, {"charges": "0/-1", "above_valence_band_eV": 1.61, "below_conduction_band_eV": 0.04}]}, "ground_state": {"method": "r²SCAN", "program": "our DFT code", "energy_above_hull_meV_per_atom": 23, "magnetic_order": "none"}, "notes_on_the_results": {"notes": ["As the Fermi level rises through the gap, the defect's charge goes from +1 to 0, then −1. (+1/0) is shallow: no deeper state of its electron was found, and a hydrogen-like model with a calculated band mass of 0.64 free-electron masses binds it by roughly 0.045 eV. (0/−1) lies 1.61 eV above the valence-band top and 0.04 eV below the conduction-band bottom.", "Counting from the valence-band top, the study from r²SCAN's energies, in the same gap, has (+1/−1) at 1.55 eV.", "At a charge of +1, it has 1 O at 0.99 Å. At a charge of −1, it has 4 Ag at 1.92 to 2.29 Å.", "A shallow level's depth isn't the hybrid's own, since the model takes its mass and permittivity from the study in r²SCAN. The level (0/−1) lies so near the conduction-band bottom that the charge −1 may not be stable.", "The remaining notes are on the crystal's structure and ground state.", "Learned potentials relaxed some other structures of this formula and put them higher, and DFT didn't calculate them, so one may still be lower."]}, "run_times": {"this_property": ["Our DFT code, r²SCAN single point (8 atoms, 96 k-points): 9 s on 4 vCPUs (Intel Xeon Platinum 8488C).", "Our DFT code, HSE06 single point with band energies (8 atoms, 150 k-points, bands at 5 k-points): 88 s on 16 vCPUs (AMD EPYC).", "Our DFT code, r²SCAN single point with band energies (8 atoms, 192 k-points, bands at 4 k-points): 9 s on 4 vCPUs (Intel Xeon).", "Our DFT code, r²SCAN DFPT Γ-point phonons, permittivity and Born charges with their ground state (8 atoms, 200 k-points, further k-points of its own for the field's response): 5 s on one H100 GPU.", "pydefect, finite-size charge corrections, 18 runs: 2 s each on 4 vCPUs (AMD EPYC), summing to 36 s.", "Its runs, timed or not, include those on the perfect crystal, and the semilocal search for the defect's structures."]}}